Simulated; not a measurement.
{"fragment": "CH3C(C)CHC(C)CH2", "formula": "C7H6", "face": "Ru(0001)", "about": "Part of a network of reactions for the thermal atomic layer deposition of Ru on itself. The slab was cut from the crystal at rev-vdW-DF2's lattice (a = 2.711, c = 4.276 Å), and is 6.4 Å thick, with its lowest 50% of atoms held. In rev-vdW-DF2's tests of this slab with Cl, CO and an adatom, a finer k-mesh than the energies' moved an energy of adsorption by up to 0.01 eV (0.5%), a wider cell (where the site was the same) by 0.01 eV (0.6%), and more held layers by 0.07 eV (3.3%), where the percentages are of those energies' mean size.", "method": "Plane-wave PAW DFT. rev-vdW-DF2 made the structures and vibrations, from starts that learned potentials proposed, and r²SCAN+rVV10, optB88-vdW and RPBE are single points on those structures. optB88-vdW is close kin to rev-vdW-DF2, so their agreement shows little, and RPBE has no dispersion, so it binds large fragments too weakly. A star marks what is adsorbed. Each fragment is alone in its cell on a clean face, where a film that grows is crowded and rough. Energies are electronic, with no zero-point energy unless they say so. The slab is Ru64, with its lowest 32 atoms held, in a cell of 1.02 nm² by 25 Å, with a dipole correction. Its k-mesh is 2×2 shifted for structures and 3×3 shifted for energies, which are extrapolated from a Gaussian smearing of 0.2 eV. Each energy had a search for lower electronic states. rev-vdW-DF2's also tested for a magnet, and the other methods have spin only where it found one. Free molecules and solids were relaxed in rev-vdW-DF2 too, in cells and meshes of their own, and each method has one cutoff for them and the slab. Atoms count as bonded within 1.22 times the sum of their covalent radii plus 0.1 Å, and hollows of different stacking aren't told apart. Wavenumbers are with the slab held still, so by the reduced mass the stretch of a bond to one of its atoms is too low, by up to about half where that atom is much the lighter.", "search": "The learned potential PET-MAD relaxed 112 starts, which were made by docking it at random sites. It then tried 96 changes to the lowest. Another learned potential relaxed 144 more starts. DFT relaxed 4 of the proposed structures.", "known_errors": ["Against 9 binding energies of H, O and small molecules on Ru, Rh and Ir, derived from measurements, the mean absolute error was 0.33 eV (29% of the mean size) in rev-vdW-DF2, 0.49 (43%) in r²SCAN+rVV10, 0.33 (29%) in optB88-vdW and 0.29 (25%) in RPBE. In rev-vdW-DF2, all of them were too strong. RPBE's error is mostly that of NH₃ and two alkanes, which it binds too weakly or not at all. In rev-vdW-DF2, 7 differences between them of over 0.2 eV (0.61 on average) were 25% off, and 100% had the right sign. So rev-vdW-DF2 missed our pass mark (0.2 eV and 25%, with differences under 50% off and 85% right in sign). Trends between faces are barely tested. No measured case had a halogen, a precursor or a large ligand, or was on Mo or a compound.", "A random 75 early fragments were searched again, about three times as hard and from another seed. In rev-vdW-DF2 that found a state over 0.1 eV lower (3% of a mean formation energy) in 6 of them, by at most 0.8 eV. The larger ones among them had had about 50 to 65 starts on PET-MAD, where later ones have 112."], "first_starts_that_became_something_else_on_PET-MAD": {"cyclo[C(CH2)CCC(CH3)CH]*": 4, "cyclo[C(CH3)CCH(C(C)(CH2))]*": 3, "cyclo[C(C)CH2CC(CH3)CH]*": 2, "CH3C(C)CHCCCH2*": 2, "others": 2}, "formation_energy_eV": {"reaction": "7 CH4(g) → CH3C(C)CHC(C)CH2* + 11 H2(g)", "rev-vdW-DF2": 5.34, "r²SCAN+rVV10": 5.95, "optB88-vdW": 5.56, "RPBE": 7.95, "range": "2.61 eV, 42% of their mean size (0.61 eV without RPBE)", "signs": "agree"}, "in_rev-vdW-DF2": {"bonded": "C to 3 Ru (×2); C to 1 Ru (×3)", "bonds_to_the_slab_Å": {"C1–Ru(s)": [1.97, 2.0, 2.14], "C2–Ru(s)": [2.12], "C3–Ru(s)": [2.28], "C8–Ru(s)": [2.27], "C9–Ru(s)": [1.98, 2.0, 2.12]}, "own_bonds_Å": {"C1–C2": 1.45, "C2–C3": 1.45, "C2–C6": 1.45, "C6–C8": 1.43, "C8–C9": 1.43, "C8–C10": 1.51}, "bader_charge_e": -1.09, "bader_charges_e": {"C1": -0.47, "C2": -0.07, "C3": -0.17, "C6": -0.07, "C8": -0.04, "C9": -0.48, "C10": 0.03}, "work_function_eV": {"clean": 5.3, "with_it": 4.45}, "d_band_centre_of_the_bonded_atoms_when_clean_eV": -1.46, "largest_move_of_a_slab_atom_Å": 0.15, "wavenumbers_cm-1": "112 122 180 198 228 246 309 314 395 463 486 520 530 597 626 668 711 829 904 911 939 995 1006 1011 1164 1227 1280 1319 1351 1376 1409 1413 1428 2915 2915 2975 3003 3035 3042", "poses_and_their_eV_above_it_on_the_structures_mesh": [["C to 3 Ru (×2); C to 1 Ru (×3)", 0.0], ["C to 3 Ru (×2); C to 1 Ru (×3)", 0.06], ["C to 3 Ru (×2); C to 1 Ru (×4)", 0.46]], "structure_Å": "C1 0.00 0.00 1.30; C2 0.15 1.21 2.09; C3 -1.00 2.08 2.10; H4 -0.91 3.07 2.56; H5 -1.98 1.60 2.27; C6 1.47 1.73 2.40; H7 1.49 2.68 2.96; C8 2.71 1.03 2.28; C9 2.78 -0.02 1.32; C10 3.86 1.39 3.19; H11 3.90 2.47 3.38; H12 3.74 0.87 4.16; H13 4.82 1.07 2.75; Ru(s) 1.37 -0.77 0.11; Ru(s) -0.05 1.74 0.05; Ru(s) -1.41 -0.74 0.09; Ru(s) 2.71 1.73 0.12; Ru(s) 4.13 -0.75 0.07"}, "run_times": ["a search for a fragment's poses with the learned potential PET-MAD (77 atoms): 399 s on 16 vCPUs (AMD EPYC).", "relaxations with a learned potential, and not DFT (77 atoms): 26 s on one shared H100.", "rev-vdW-DF2 relaxation of a slab, 5 runs (64 to 77 atoms): 29 to 110 s each on 16 vCPUs (AMD EPYC).", "rev-vdW-DF2 single point on a slab, with a search for lower electronic states, 3 runs (64 to 77 atoms): 18 to 319 s each on 16 vCPUs (AMD EPYC).", "r²SCAN+rVV10 single point on a slab, with a search for lower electronic states, 2 runs (64 to 77 atoms): 115 to 174 s each on 16 vCPUs (AMD EPYC).", "optB88-vdW single point on a slab, with a search for lower electronic states, 2 runs (64 to 77 atoms): 35 to 55 s each on 16 vCPUs (AMD EPYC).", "RPBE single point on a slab, with a search for lower electronic states, 2 runs (64 to 77 atoms): 31 to 49 s each on 16 vCPUs (AMD EPYC).", "rev-vdW-DF2 force constants of an adsorbate by finite differences in the DFT code, 3 runs (77 atoms): 316 to 363 s each on 16 vCPUs (AMD EPYC)."]}